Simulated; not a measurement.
{"formula": "TiNb2AlB8", "space_group": "P6/mmm", "property": "optical response and colour of a metal", "method": {"name": "r²SCAN", "program": "dft", "known_error": "In our tests on 21 metals, its reflectance near 633 nm missed the measured one by 4 percentage points in the median, but by 19 to 28 in copper, TiN and AuAl₂, and in an earlier test by 38 in VN."}, "notes": ["The spectrum is that of independent particles, without local fields or spin–orbit coupling. The free electrons' damping isn't calculated, but taken as 0.1 eV. The transitions between bands are smeared by 0.1 eV, and their lifetimes, which would smooth peaks and dips, are left out.", "A reflectance is a flat surface's at normal incidence, and the colour is that of its mirror reflection in daylight. They and ε are means over polarisations. The film is free-standing and has that mean ε, and the sunlight is AM1.5G. The sphere is far smaller than the wavelength, and a value for a range is a mean over photon energy. The dip is the lowest clear local minimum from 390 to 750 nm, and its place is only rough.", "The lowest plasmon is taken as the first energy at which ε₁ rises through zero with an ε₂ under 2, or under 5 if that zero is sharp."], "values": {"unscreened_plasma_energy_of_free_electrons_eV": 5.18, "least_unscreened_plasma_energy_over_polarisations_eV": 4.86, "polarisation_of_plasmon_and_onset": "none, as they are those of the mean ε", "lowest_plasmon_eV": null, "interband_onset_eV": null, "reflectance_percent": {"450 nm": 49, "550 nm": 51, "633 nm": 58, "650 nm": 58}, "permittivity_at_633_nm": {"ε1": -1.6, "ε2": 24}, "dip_in_reflectance": {"wavelength_nm": 490, "reflectance_percent": 49}, "interband_ε2": {"0.5 eV": 48, "0.75 eV": 27, "1 eV": 28, "1.25 eV": 29, "1.5 eV": 24, "2 eV": 23, "3 eV": 18, "5 eV": 9.3}, "plasmonic_quality_−ε1/ε2_at_633_nm": 0.07, "colour_CIELAB": {"L*": 77, "a*": 4, "b*": 3, "C*": 5}, "sunlight_absorbed_by_an_opaque_piece_percent": 41, "daylight_through_a_10_nm_film_percent": 23, "width_of_hyperbolic_range_eV": 0.0, "absorption_of_a_small_sphere_in_water_um2_per_um3": {"400 to 700 nm": 13, "700 to 1350 nm": 5.3}, "mean_interband_ε2_from_800_to_2500_nm": 29}, "structure": {"cell": {"a": 3.032, "c": 13.386}, "sites": [["Ti", "1a", 0, 0, 0], ["Nb", "2e", 0, 0, 0.2445], ["Al", "1b", 0, 0, 0.5], ["B", "4h", "1/3", "2/3", 0.119], ["B", "4h", "1/3", "2/3", 0.3791]], "relaxed_in": "r²SCAN", "starting_structure": "a calculated one, made by putting other elements into a structure from the Materials Project or the Crystallography Open Database and relaxing it with the learned potential PET-OMat"}, "ground_state": {"method": "r²SCAN", "program": "dft", "energy_above_hull_meV_per_atom": 23, "magnetic_order": "none"}, "notes_on_the_results": {"notes": ["The free electrons' plasma energy is 5.18 eV (5.3 across c and 4.9 along c). The mean ε₁ first rises through zero at 1.46 eV, but with an ε₂ of 25 that is too damped to count as a plasmon. The mean ε has no plasmon up to 23 eV.", "The mean ε₂ of the transitions between bands is already over 1 at 0.3 eV, the lowest energy that is looked at, so no onset is given.", "At 633 nm, depending on the polarisation, it reflects 56% across c and 62% along c, a contrast of 6 points.", "The absorption of a small sphere of it in water has no strong, clear peak between 0.5 and 5 eV, but rises to 42 μm² per μm³ by 5 eV. The sphere's plasmon needs ε₁ near −3.5 and a small ε₂.", "From 2.21 eV to 3.19 eV, ε₁ is negative for one polarisation and positive for another, and that is the widest of several such stretches. But to count as hyperbolic it has to be larger in size than ε₂ in both, and no such range is 0.05 eV wide. Within that stretch it comes nearest at 2.91 eV, where ε is 4.2 + 17i across c and −5.1 + 21i along c."]}, "run_times": {"this_property": ["r²SCAN single point with independent-particle optics (12 atoms, 784 k-points, 87 bands, k·p interpolation between the k-points): 48 s on 4 vCPUs (AMD EPYC)."]}}